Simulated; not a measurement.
{"formula": "Tl2Ni3PdSe6", "space_group": "P-3m1", "property": "orbital make-up of the electronic states", "method": {"name": "r²SCAN, with Löwdin's projections of the states", "program": "our DFT code", "known_error": "In our tests on 61 crystals, our DFT code and VASP agreed within 0.05 eV on a centre and 1 point on a share nine times in ten, but another choice of orbitals often changes a share by 10 to 60% of itself, and typically moves a centre by 0.1 eV, or by 0.3 for an early metal's d and 0.7 for a metal's p."}, "notes": ["Our DFT code projects the states on free atoms' orbitals, made orthogonal by Löwdin's method, and our own script averages over energy, so counts and shares are approximate.", "A shell's centre is the mean energy of the middle 80% of its filled states, over all its element's atoms, and its marks are the means around their 10% and 90% points. Its count includes its share of the bonds, so a formally empty shell has one too.", "Energies are from the valence-band top, and states are counted down to −12 eV, or −17 for Tl 6s, Tl 6p and Se 4p. A shell may have gaps between its marks, so its centre is a mean and needn't be a level. Weight in a distant band can pull a mark far out, and the centre too.", "The shares of the highest filled and the lowest empty state are means over any states that are degenerate with them. Those within 0.3 eV can differ, since a flatter band nearby can outweigh that state.", "The rest of the states lies in shells that aren't named, such as most elements' outer s, or in no orbital, as between the atoms. Most metals' empty p shells aren't projected on, so their neighbours' counts and shares take in part of that weight.", "These states are calculated without spin–orbit coupling, which would split Se 4p and Tl 6p, and could mix or swap the make-up of the band edges.", "The remaining notes are on the crystal's structure and ground state.", "The ground state's two gaps alone don't show whether spin–orbit coupling has inverted the bands."], "caution": "The crystal's structure or ground state is in some doubt; see the notes after the results.", "structure": {"cell": {"a": 7.21, "c": 5.921}, "sites": [["Tl", "2d", "1/3", "2/3", 0.3414], ["Ni", "3e", 0.5, 0, 0], ["Pd", "1a", 0, 0, 0], ["Se", "6i", 0.1772, 0.8228, 0.8002]], "relaxed_in": "r²SCAN", "starting_structure": "a calculated one from the Open Quantum Materials Database"}, "values": {"filled_shells": {"Tl 6s": {"electrons_per_atom": 1.9, "centre_eV": -5.44, "lower_mark_eV": -6.9, "upper_mark_eV": -1.4}, "Tl 6p": {"electrons_per_atom": 1.2, "centre_eV": null, "lower_mark_eV": null, "upper_mark_eV": -1.0}, "Ni 3d": {"electrons_per_atom": 8.7, "centre_eV": -1.89, "lower_mark_eV": -3.8, "upper_mark_eV": -0.9}, "Pd 4d": {"electrons_per_atom": 8.7, "centre_eV": -3.78, "lower_mark_eV": -5.4, "upper_mark_eV": -2.1}, "Se 4p": {"electrons_per_atom": 4.4, "centre_eV": -3.38, "lower_mark_eV": -5.8, "upper_mark_eV": -0.9}}, "shares_within_0.3_eV_of_the_valence_band_top_percent": {"Se 4p": 44, "Ni 3d": 36, "Tl 6s": 13, "Tl 6p": 3, "Pd 4d": 1, "the rest": 3}, "shares_within_0.3_eV_of_the_conduction_band_bottom_percent": {"Ni 3d": 44, "Se 4p": 31, "Tl 6p": 14, "Pd 4d": 3, "the rest": 8}, "shares_of_the_highest_filled_state_percent": {"Se 4p": 42, "Ni 3d": 37, "Tl 6s": 18, "Pd 4d": 1, "Tl 6p": 1, "the rest": 2}, "shares_of_the_lowest_empty_state_percent": {"Ni 3d": 51, "Se 4p": 26, "Tl 6p": 13, "the rest": 9}}, "ground_state": {"method": "r²SCAN", "program": "our DFT code", "energy_above_hull_meV_per_atom": 18, "magnetic_order": "none"}, "notes_on_the_results": {"notes": ["Part of Tl 6p lies far down, among the s bands, which pull its lower mark down to −13.5 eV, and can pull its centre too, which comes out at −4.06 eV, so neither is given as a value.", "The remaining notes are on the crystal's structure and ground state.", "Without spin–orbit coupling, a narrow gap in r²SCAN of a compound of Sb, Te, Hg or Tl can be too wide as well as too narrow."]}, "run_times": {"this_property": ["Our DFT code, r²SCAN single point with density of states (12 atoms, 5×5×5 k-mesh, 810-point k-mesh for the density of states): 25 s on 16 vCPUs (Intel Xeon)."]}}